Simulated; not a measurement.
{"series": "The residual resistivity of PtAl (B20) with defects, about 6 for each 100 of all the crystal's sites", "what_changes": "the defect", "about": "These values are gathered from the members' own records, and the series may have further members that aren't given here. A pair of members is compared in the methods that have both. The methods disagree on it if two put it in opposite orders, each by more than any stated margin, and it's otherwise too close to tell if one is within that margin. Signs are counted likewise. A percentage is null where the mean size is within the margin. Agreement between methods doesn't show that they're right.", "quantities": [{"quantity": "the residual resistivity, in µΩ·cm", "methods_and_checks": ["The Kubo–Greenwood formula on plane-wave DFT in VASP, with our own extrapolation from an added scattering rate η to none, in three random supercells of about 200 sites, with their atoms at rest after relaxations by a learned potential and then PBEsol. The cells' scatter leaves a value unsure by several per cent or more, in all the methods alike, so close members' order is unsure. We didn't calculate whether a crystal would hold so much disorder. We compared about 680 of our results with about 3 defects for each 100 sites, in PBEsol, with the dilute limit by another method and program, which they needn't match exactly. In hosts with ample carriers, about 530 defects with no spin gave a median of 0.99 times that limit, with four fifths between 0.78 and 1.22 times, and all between 0.3 and 2.5. Another 70 weak scatterers, whose limit is under 5 µΩ·cm, gave 0.8 to 2.3 times, and 34 that were run with spin 0.2 to 1.9. In semimetals and other hosts with few carriers, 46 gave 0.1 to 3.3 times. That leaves out the cases that we call unresolved and ten whose guests lay in another place, and no larger amount was compared. The functionals share these errors, so their spread is no bound on them. This method narrowly passed its lab check on crystals. r²SCAN (or PBEsol, for three with moments) was off by a factor of 1.32 on average, where our limit for passing is 1.35, against the measured residual resistivities of 21 crystals with 2 to 26% of vacancies or solutes. It gave 0.6 to 1.3 times the measured value, but 3.5 times for one nitride whose perfect crystal is unstable. It put in the right order all ten pairs that differ only in amount, and whose measured values differ by over 20%. None had interstitials or exchanged atoms, and none was of NiAl, TiN, Ru, Mo, Rh or Ir."], "members": [{"member": "Al on sites of Pt", "note": "The perfect crystal should give zero, but gives 13 µΩ·cm in r²SCAN, 15 µΩ·cm in PBEsol and 14 µΩ·cm in LDA, as the fit can take low transitions between a crystal's own bands for scattering. This value may be too high by about as much. The perfect crystal has few or slow carriers, which so few k-points sample poorly, so with few or weak defects the value may be off severalfold.", "r²SCAN": 130.0, "PBEsol": 124.0, "LDA": 122.0}, {"member": "Pt on sites of Al", "note": "The perfect crystal should give zero, but gives 13 µΩ·cm in r²SCAN, 15 µΩ·cm in PBEsol and 14 µΩ·cm in LDA, as the fit can take low transitions between a crystal's own bands for scattering. This value may be too high by about as much. The perfect crystal has few or slow carriers, which so few k-points sample poorly, so with few or weak defects the value may be off severalfold. Spin–orbit coupling, which these values lack, raised the resistivity of a lone defect of their sort by 39% in our other runs.", "r²SCAN": 100.0, "PBEsol": 101.0, "LDA": 99.7}, {"member": "vacancies on sites of Al", "note": "The perfect crystal should give zero, but gives 13 µΩ·cm in r²SCAN, 15 µΩ·cm in PBEsol and 14 µΩ·cm in LDA, as the fit can take low transitions between a crystal's own bands for scattering. This value may be too high by about as much. The perfect crystal has few or slow carriers, which so few k-points sample poorly, so with few or weak defects the value may be off severalfold. Spin–orbit coupling, which these values lack, lowered the resistivity of a lone defect of their sort by 30% in our other runs.", "r²SCAN": 78.7, "PBEsol": 76.8, "LDA": 75.9}, {"member": "vacancies on sites of Pt", "note": "The perfect crystal should give zero, but gives 13 µΩ·cm in r²SCAN, 15 µΩ·cm in PBEsol and 14 µΩ·cm in LDA, as the fit can take low transitions between a crystal's own bands for scattering. This value may be too high by about as much. The perfect crystal has few or slow carriers, which so few k-points sample poorly, so with few or weak defects the value may be off severalfold. Spin–orbit coupling, which these values lack, raised the resistivity of a lone defect of their sort by 40% in our other runs.", "r²SCAN": 130.0, "PBEsol": 122.0, "LDA": 120.0}], "agreement": {"margin": 2.0, "all methods": {"on_each_member's_sign": {"agree": 4, "disagree": 0}, "on_each_pair's_order": {"agree": 5, "disagree": 0, "too_close_to_tell": 1}}, "PBEsol against r²SCAN": {"on_each_member's_sign": {"agree": 4, "disagree": 0}, "on_each_pair's_order": {"agree": 5, "disagree": 0, "too_close_to_tell": 1}, "mean_difference": -3.73, "mean_absolute_difference_as_percent_of_the_mean_size": 3.9, "mean_absolute_difference_in_changes_between_members_as_percent_of_their_mean_size": 16.9}, "LDA against r²SCAN": {"on_each_member's_sign": {"agree": 4, "disagree": 0}, "on_each_pair's_order": {"agree": 5, "disagree": 0, "too_close_to_tell": 1}, "mean_difference": -5.27, "mean_absolute_difference_as_percent_of_the_mean_size": 4.8, "mean_absolute_difference_in_changes_between_members_as_percent_of_their_mean_size": 18.7}}}]}